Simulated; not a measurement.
{"formula": "NaSc(HPO4)2", "space_group": "Cc", "property": "band gap under pressure", "method": {"name": "r²SCAN, from cells of slightly less and more volume with the shape and atoms relaxed, at 0 K", "program": "dft", "known_error": "In our tests of r²SCAN on nine mostly stiff crystals without moments, the gap's dE/d ln V was on average 1.0 eV from the measured one and its dE/dP 7 meV per GPa, though a soft crystal's error per GPa can be many times that."}, "notes": ["The remaining notes are on the crystal's structure and ground state.", "The gap in r²SCAN is typically 20 to 30% too narrow, by our tests."], "caution": "Some of these results are doubtful; see the notes after them.", "values": {"gap_slope_with_pressure_meV_per_GPa": 51.2, "gap_slope_with_log_volume_eV": -2.87, "least_direct_gap_slope_with_log_volume_eV": -3.08, "hydrostatic_bulk_modulus_GPa": 56.0}, "structure": {"cell": {"a": 10.41, "b": 16.367, "c": 9.067, "beta": 122.83}, "sites": [["Na", "4a", 0, 0.1726, 0], ["Na", "4a", 0.0625, 0.311, 0.5822], ["Sc", "4a", 0.4321, 0.1118, 0.3296], ["Sc", "4a", 0.4593, 0.3645, 0.8644], ["H", "4a", 0.2472, 0.0615, 0.9674], ["H", "4a", 0.2437, 0.384, 0.1572], ["H", "4a", 0.3259, 0.4915, 0.4528], ["H", "4a", 0.3732, 0.0783, 0.7653], ["P", "4a", 0.1182, 0.0018, 0.7166], ["P", "4a", 0.139, 0.4838, 0.6911], ["P", "4a", 0.2646, 0.2749, 0.0404], ["P", "4a", 0.3352, 0.1904, 0.6165], ["O", "4a", 0.0022, 0.0411, 0.5411], ["O", "4a", 0.0504, 0.0766, 0.2363], ["O", "4a", 0.0979, 0.4543, 0.0461], ["O", "4a", 0.0972, 0.2939, 0.9], ["O", "4a", 0.1462, 0.0663, 0.8612], ["O", "4a", 0.1656, 0.1915, 0.5489], ["O", "4a", 0.2292, 0.4646, 0.3658], ["O", "4a", 0.2449, 0.4163, 0.702], ["O", "4a", 0.2724, 0.0144, 0.2377], ["O", "4a", 0.2815, 0.1898, 0.1179], ["O", "4a", 0.3154, 0.6626, 0.6978], ["O", "4a", 0.3676, 0.2859, 0.9711], ["O", "4a", 0.362, 0.1594, 0.478], ["O", "4a", 0.4089, 0.2739, 0.68], ["O", "4a", 0.4204, 0.1328, 0.7847], ["O", "4a", 0.4959, 0.0559, 0.1678]], "relaxed_in": "r²SCAN", "starting_structure": "a measured one from the Crystallography Open Database"}, "ground_state": {"method": "r²SCAN", "program": "dft", "energy_above_hull_meV_per_atom": 0, "band_gap_eV": 5.59, "magnetic_order": "none"}, "notes_on_the_results": {"notes": ["With 2% less and more volume (steps of 0.02 in ln V), and the shape and atoms relaxed, the pressure changes by +1.17 and −1.07 GPa, which is a bulk modulus of 56.0 GPa. Each 1% of volume changes a by 0.44%, b by 0.22% and c by 0.40%, and the angles too.", "The r²SCAN gap changes by +55 meV when squeezed and by −60 meV when stretched, so dE/d ln V is −2.87 eV and dE/dP is 51.2 meV per GPa.", "The least direct gap changes by +59 meV when squeezed and by −64 meV when stretched, so its dE/d ln V is −3.08 eV and its dE/dP is 55.1 meV per GPa.", "Its elastic constants didn't settle whether the structure is mechanically stable, and these results are for it with its symmetry kept."]}, "run_times": {"this_property": ["r²SCAN relaxation in a fixed cell, 9 runs (56 atoms, 4×4×4 k-mesh): from 62 s (5 steps) to 4.5 min (7 steps) on 16 vCPUs, summing to 25 min.", "r²SCAN single point with band energies, 3 runs (56 atoms, 16 k-points, bands at 40 k-points): 37 to 67 s each on 16 vCPUs, summing to 2.8 min.", "Together these used 7.3 vCPU-hours."]}}